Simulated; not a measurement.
{"formula": "KNaTcBr6", "space_group": "P-31c", "property": "band gap", "method": {"name": "HSE06, without phonons or spin–orbit coupling", "program": "dft", "known_error": "In our one test on a magnet of a 4d or 5d metal HSE06's gap was about 2 eV wider than the measured one, and in 44 magnetic insulators of 3d metals it missed by 0.7 eV on average."}, "notes": ["Whether the gap is direct is judged in the zone of the magnetic cell, which is twice as large as the crystal's primitive cell and folds its bands.", "Excitations within a partly filled d shell can absorb light far below this gap.", "The remaining notes are on the crystal's structure and ground state.", "r²SCAN+rVV10 can choose the wrong magnetic order, or give one to a crystal that really has none."], "values": {"band_gap_eV": 2.91, "gap_type": "indirect, but nearly direct", "least_direct_gap_eV": 2.92}, "structure": {"cell": {"a": 7.188, "c": 13.011}, "sites": [["K", "2b", 0, 0, 0], ["Na", "2c", "1/3", "2/3", 0.25], ["Tc", "2d", "2/3", "1/3", 0.25], ["Br", "12i", 0.0411, 0.3901, 0.6367]], "relaxed_in": "r²SCAN+rVV10", "starting_structure": "a calculated one from the Alexandria database"}, "ground_state": {"method": "r²SCAN+rVV10", "program": "dft", "energy_above_hull_meV_per_atom": 44, "band_gap_eV": 1.97, "magnetic_order": "antiferromagnetic"}, "run_times": {"this_property": ["HSE06 single point with band energies (36 atoms, 4 k-points, bands at 8 k-points, spin-polarised): 3.5 min on 32 vCPUs (Intel Xeon)."]}}